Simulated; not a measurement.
{"formula": "Cs2RhBr5", "space_group": "I4mm", "property": "spin–orbit splittings at the band edges", "method": {"name": "r²SCAN with spin–orbit coupling", "program": "dft", "known_error": "In our tests on 11 semiconductors with no atom heavier than tellurium, r²SCAN's split-off energies were typically 5% under the measured ones (in Carrier and Wei, arXiv:cond-mat/0403409), while its gaps are usually too narrow, and its spin splittings have had only one test against measurement (Sakano et al., arXiv:1205.3005)."}, "notes": ["The bands, and so the gap, were made self-consistent with spin–orbit coupling, with no atom moved.", "Coordinates of k are in the reciprocal axes of the conventional cell."], "caution": "Some of these results are doubtful; see the notes after them.", "structure": {"cell": {"a": 7.663, "c": 9.957}, "sites": [["Cs", "4b", 0, 0.5, 0], ["Rh", "2a", 0, 0, 0.2317], ["Br", "2a", 0, 0, 0.9929], ["Br", "8c", 0.2281, 0.2281, 0.2497]], "relaxed_in": "r²SCAN+rVV10", "starting_structure": "a calculated one from the Alexandria database"}, "values": {"r²SCAN_gap_without_the_coupling_eV": 0.88, "r²SCAN_gap_with_the_coupling_eV": 0.77, "valence_top_at": "near k = (0.58, 0.42, 0)", "conduction_bottom_at": "zone-boundary point k = (0, 0, 1)", "valence_spin_splitting_meV": 39, "valence_spin_splitting_coefficient_α_eV_Å": 0.21, "conduction_spin_splitting_meV": 0, "conduction_spin_splitting_coefficient_α_eV_Å": 0.08}, "ground_state": {"method": "r²SCAN+rVV10", "program": "dft", "energy_above_hull_meV_per_atom": 105, "magnetic_order": "none"}, "notes_on_the_results": {"notes": ["r²SCAN's gap with the coupling, 0.77 eV, is well under HSE06's with spin–orbit coupling, 1.92, which can make the spin splittings many times too large.", "Without the coupling, neither edge is a threefold level that lies clear of the other bands, so no split-off energy is given.", "Spins at the valence edge: the band's two branches lie 39 meV apart. The edge lies 0.097 Å⁻¹ from the zone-boundary point k = (0.5, 0.5, 0), where time reversal makes them meet, and 9.0 meV higher than the band there. Near that point they part by 2αk, with a linear coefficient α of 0.21 eV Å along [1 −1 0] and next to nothing across it. The spins keep mostly to one axis, along [1 1 0]. Their component along it makes up 100% of their squared length, with each direction of k weighted by its splitting squared. The points that are equivalent to it, or nearly, have other axes, and over them all the share is 50%. Rashba's pattern makes up 50% of the spins' squared length, with the same weights.", "Spins at the conduction edge: the band's two branches lie within 1 meV of each other. Near the zone-boundary point k = (0, 0, 1) they part by 2αk, with a linear coefficient α of 0.08 eV Å across [0 0 1] and next to nothing along it. The spins circle round the point at right angles to k, in Rashba's pattern. Their component along any one axis makes up at most 50% of their squared length, with each direction of k weighted by its splitting squared. Rashba's pattern makes up 100% of the spins' squared length, with the same weights.", "The remaining notes are on the crystal's structure and ground state.", "In our tests on compounds of Rh, Ir, Pd, Pt or Au with oxygen or a halogen, so narrow a gap in r²SCAN+rVV10 was typically 45 to 65% narrower than HSE06's, which may itself be too wide."]}, "run_times": {"this_property": ["r²SCAN single point, 2 runs (8 atoms): 7 s (3×3×3 k-mesh) and 11 s (5×5×5 k-mesh) on 4 vCPUs (Intel Xeon).", "r²SCAN single point with band energies, 2 runs (8 atoms, 72 k-points): 10 s (bands at 15 k-points) and 22 s (bands at 58 k-points) on 4 vCPUs (Intel Xeon).", "r²SCAN+SOC single point with band energies (8 atoms, 75 k-points, with a search for the band edges over many further k-points): 11 s on 16 vCPUs (AMD EPYC).", "Together these used 6.3 vCPU-minutes."]}}